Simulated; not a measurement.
{"material": "amorphous SiO₂/largely crystalline HfO₂ with an oxide layer of 75% Sr and 25% Ta", "family": "dipole layers between amorphous silica and largely crystalline hafnia", "design": {"dopant": "Sr", "codopant": "Ta", "share": 25}, "added_cations_1e14_per_cm2": {"Sr": 5.44, "Ta": 1.81}, "method": "Learned potentials made this structure. NEP89 quenched the two films, and PET-MAD relaxed them, and then, with every mass set to 25 u, melted the middle of the stack at 5000 K, held it at 3200 K for 4.5 ps, cooled it to 1400 K in 9 ps and then to 100 K, and relaxed it. r²SCAN at 500 eV (PAW, Γ point, dipole correction) then relaxed it for up to 12 steps, towards 0.12 eV/Å. Atoms tagged 0 stayed where the potentials put them, and those tagged 2 moved as one body. The undoped stacks' and crystalline oxides' values were calculated beforehand in the DFT code, with the same PAW files. A threshold shift is the vacuum step of a blank, which is the same stack with a layer of HfO₂, less this stack's.", "check_against_measurements": "This method missed its check: for six elements, differences between mean shifts were 0.32 V off, where 0.25 was allowed and predicting no change gives 0.44. That supports a large change's direction, and not its size. The other quantities are unchecked. Measured with Sr alone, in other stacks: the most negative of five caps of unknown dose (Kirsch et al., Applied Physics Letters, 2008), whose shifts were 0.25 to 0.6 V in size (Sivasubramani et al., VLSI Symposium 2007).", "limits": "There is no silicon channel, gate metal or fixed charge, and the layer was put at the interface by hand. The potentials have no explicit long-range electrostatics. PET-MAD's energies favour large dipoles more than r²SCAN's do, so it probably exaggerates differences between layers. The slab's free faces can set its gap. The melt's height is fixed by an assumed volume for each oxide, which the added thickness mostly repeats.", "note": "This is one small glass. Its step scatters from glass to glass by 0.6 to 1.2 V, depending on the layer, so only the mean of many is a prediction. A state's shares are as the DFT code divides it among the atoms, and another division would give other shares.", "zero_of_the_shifts": "The blank only adds HfO₂ to HfO₂, which should shift nothing, yet its vacuum step lies 0.26 ± 0.05 V from that of the stack with no layer, for an unknown cause. So the zero of these shifts is unsure by about that much, and those from the blank were mostly more negative than the measured ones.", "threshold_shift_of_all_cells_V": {"mean": -0.908, "standard_error": 0.078, "cells": 128, "mean_from_the_stack_with_no_layer": -0.643}, "r2SCAN": {"vacuum_step_hafnia_less_silica_eV": -0.946, "slab_gap_eV": 3.848, "highest_filled_state_shares": {"Si": 0.04, "O": 0.94, "Hf": 0.0, "Sr": 0.02, "Ta": 0.0}, "lowest_empty_state_shares": {"Si": 0.0, "O": 0.42, "Hf": 0.57, "Sr": 0.0, "Ta": 0.02}, "threshold_shift_V": -0.838, "largest_force_left_eV_per_angstrom": 0.052, "dopants": {"Sr": {"effective_coordination_number": 4.99, "oxygen_bond_angstrom": 2.528, "share_of_its_oxygens_on_Si": 0.61, "share_of_its_oxygens_on_Hf": 0.3}, "Ta": {"effective_coordination_number": 4.02, "oxygen_bond_angstrom": 1.883, "share_of_its_oxygens_on_Si": 0.0, "share_of_its_oxygens_on_Hf": 0.56}}, "Si_O_Si_bridges": 43, "oxygens_on_one_Si": 10, "O_O_bonds": 0}, "structure_from_the_learned_potentials": {"cell_angstrom": [10.5, 10.5, 29.0], "elements": "Si Si Si O O Si O Si O O O O O Si O Si O Si O O O Si O O Si O O O O O Si Si Si O Si Si O Si O O O O Si O Si O O O O O Si Si O O O Si Si O O O Si O O Si O O O O O O O O O O Hf O Hf Hf Hf O O Hf O O O O O O Hf Hf O Hf Hf O O Hf Hf O O Hf Hf Hf O O O Hf O Hf O Hf Hf O O O O O Hf O O Hf O O O O O O O O O O Hf O O O O O Hf O O Hf O O O Hf O Sr Sr O O O Sr O Sr O Ta O O O O Sr Sr O Ta", "tags": "0111111110000101010111011111001000110011111001111100000000010000100101112111222211211221122121221212212121112212111211221111212112112221212222211111111111111111111", "positions_angstrom": [[6.223, 4.49, 6.382], [6.011, 4.044, 9.501], [8.484, 2.514, 10.518], [2.893, 5.696, 11.066], [8.075, 5.32, 12.68], [1.246, 5.861, 10.708], [0.896, 5.056, 9.311], [9.675, 5.282, 13.237], [0.357, 5.166, 11.89], [4.187, 0.811, 5.731], [7.568, 8.087, 5.833], [6.368, 3.982, 7.909], [7.666, 4.291, 5.634], [2.44, 0.397, 12.201], [9.73, 7.758, 7.314], [4.616, 1.964, 11.306], [4.166, 2.169, 7.925], [6.357, 0.839, 16.574], [9.373, 4.705, 7.568], [9.904, 3.852, 13.952], [10.052, 6.63, 13.934], [9.892, 0.408, 12.332], [4.89, 8.663, 6.186], [5.471, 5.768, 12.207], [7.05, 6.526, 12.236], [5.233, 5.462, 9.618], [6.647, 9.454, 10.352], [5.586, 1.903, 12.55], [3.679, 10.112, 8.024], [10.27, 10.38, 7.041], [7.32, 10.401, 9.202], [9.988, 9.17, 8.055], [6.169, 7.696, 6.642], [6.127, 0.39, 8.206], [6.266, 7.924, 9.886], [4.48, 6.116, 10.914], [9.416, 6.224, 5.284], [9.2, 7.764, 5.779], [9.77, 3.162, 9.828], [0.948, 0.902, 12.748], [3.403, 10.262, 13.276], [10.186, 9.819, 11.091], [0.975, 9.051, 10.356], [8.571, 9.499, 8.732], [10.389, 3.931, 8.58], [4.752, 7.691, 10.528], [7.887, 1.296, 9.692], [7.339, 3.688, 10.409], [0.982, 7.462, 10.692], [5.167, 8.28, 15.345], [9.216, 4.729, 5.938], [3.746, 9.859, 6.404], [6.428, 7.874, 8.265], [5.076, 3.48, 5.776], [2.205, 9.547, 5.864], [0.645, 10.102, 5.708], [0.906, 2.618, 6.039], [0.977, 9.071, 8.675], [0.717, 1.18, 5.236], [4.862, 3.168, 10.263], [3.995, 2.358, 6.305], [5.842, 6.102, 6.343], [2.51, 2.918, 5.913], [4.596, 0.791, 8.687], [4.595, 0.688, 10.283], [0.59, 2.769, 7.659], [10.373, 3.712, 5.362], [2.225, 9.892, 10.933], [10.183, 8.895, 5.013], [7.053, 7.81, 13.133], [3.022, 1.915, 11.775], [7.283, 6.901, 10.64], [9.764, 4.651, 22.165], [9.676, 0.864, 18.282], [8.062, 4.776, 18.779], [1.055, 6.057, 20.248], [1.016, 0.516, 22.458], [6.264, 8.425, 23.555], [2.76, 3.178, 23.557], [6.264, 9.899, 22.166], [4.558, 3.313, 20.168], [9.787, 2.157, 19.85], [6.264, 1.926, 21.972], [0.956, 0.808, 20.256], [6.146, 8.712, 18.08], [4.512, 1.882, 23.93], [1.014, 1.887, 23.93], [4.574, 0.79, 20.242], [6.293, 2.249, 19.903], [9.764, 3.18, 23.557], [2.766, 9.901, 22.171], [9.791, 7.455, 19.814], [6.261, 3.177, 23.557], [9.656, 3.55, 18.24], [1.014, 7.135, 23.931], [9.767, 8.429, 23.559], [4.395, 10.118, 18.543], [2.764, 1.929, 21.972], [2.335, 7.094, 15.245], [4.514, 0.515, 22.457], [4.512, 5.763, 22.45], [8.103, 10.02, 18.566], [6.267, 7.175, 21.968], [4.481, 8.596, 20.013], [8.01, 1.882, 23.928], [0.968, 10.085, 18.316], [8.031, 6.042, 20.362], [2.748, 2.218, 19.842], [8.015, 7.132, 23.924], [1.013, 5.768, 22.454], [6.229, 7.518, 19.936], [1.01, 4.329, 23.984], [2.889, 3.651, 18.338], [0.996, 3.321, 19.995], [4.759, 5.634, 16.588], [4.513, 4.323, 23.978], [0.948, 4.762, 18.519], [1.027, 8.578, 19.874], [9.77, 1.931, 21.973], [2.765, 8.427, 23.557], [2.73, 0.857, 18.362], [8.043, 3.335, 20.206], [0.748, 10.206, 16.361], [8.001, 0.77, 20.28], [8.012, 4.324, 23.979], [9.729, 6.047, 18.39], [9.766, 9.901, 22.17], [7.964, 8.569, 20.028], [7.676, 10.321, 16.481], [6.263, 4.648, 22.165], [2.72, 7.466, 19.745], [3.352, 4.39, 14.572], [4.516, 7.13, 23.924], [2.763, 7.178, 21.97], [9.775, 7.181, 21.971], [6.372, 0.955, 18.277], [8.013, 5.763, 22.452], [6.357, 6.173, 18.453], [2.761, 4.651, 22.168], [8.014, 0.513, 22.457], [4.516, 9.572, 23.982], [8.013, 9.573, 23.983], [1.016, 9.577, 23.987], [4.561, 4.773, 18.694], [6.722, 2.083, 15.65], [1.632, 3.473, 13.178], [5.936, 9.848, 13.34], [9.075, 1.775, 11.847], [1.204, 4.723, 16.504], [9.17, 10.402, 13.656], [5.789, 3.79, 14.158], [6.316, 3.684, 18.358], [2.891, 9.403, 15.465], [9.677, 8.801, 18.183], [2.804, 5.538, 15.959], [7.565, 6.846, 16.022], [4.862, 0.204, 16.501], [2.835, 8.871, 18.074], [2.746, 6.131, 18.185], [9.437, 1.602, 15.666], [9.361, 8.372, 15.229], [4.484, 6.05, 20.28], [5.954, 7.268, 16.632]]}, "structure_after_r2SCAN": {"cell_angstrom": [10.5, 10.5, 29.0], "elements": "Si Si Si O O Si O Si O O O O O Si O Si O Si O O O Si O O Si O O O O O Si Si Si O Si Si O Si O O O O Si O Si O O O O O Si Si O O O Si Si O O O Si O O Si O O O O O O O O O O Hf O Hf Hf Hf O O Hf O O O O O O Hf Hf O Hf Hf O O Hf Hf O O Hf Hf Hf O O O Hf O Hf O Hf Hf O O O O O Hf O O Hf O O O O O O O O O O Hf O O O O O Hf O O Hf O O O Hf O Sr Sr O O O Sr O Sr O Ta O O O O Sr Sr O Ta", "tags": "0111111110000101010111011111001000110011111001111100000000010000100101112111222211211221122121221212212121112212111211221111212112112221212222211111111111111111111", "positions_angstrom": [[6.223, 4.49, 6.382], [5.999, 4.075, 9.49], [8.467, 2.533, 10.499], [2.918, 5.726, 11.027], [8.094, 5.333, 12.606], [1.268, 5.853, 10.69], [0.91, 5.047, 9.295], [9.682, 5.278, 13.182], [0.383, 5.147, 11.866], [4.187, 0.811, 5.731], [7.568, 8.087, 5.833], [6.368, 3.982, 7.909], [7.666, 4.291, 5.634], [2.44, 0.445, 12.083], [9.73, 7.758, 7.314], [4.578, 2.028, 11.267], [4.166, 2.169, 7.925], [6.353, 0.982, 16.299], [9.373, 4.705, 7.568], [9.859, 3.831, 13.878], [10.062, 6.609, 13.894], [9.889, 0.403, 12.258], [4.89, 8.663, 6.186], [5.51, 5.829, 12.166], [7.102, 6.565, 12.176], [5.247, 5.505, 9.592], [6.668, 9.479, 10.355], [5.543, 1.998, 12.51], [3.679, 10.112, 8.024], [10.27, 10.38, 7.041], [7.329, 10.418, 9.19], [9.988, 9.17, 8.055], [6.169, 7.696, 6.642], [6.127, 0.39, 8.206], [6.285, 7.951, 9.874], [4.494, 6.159, 10.887], [9.416, 6.224, 5.284], [9.2, 7.764, 5.779], [9.756, 3.179, 9.821], [0.946, 0.889, 12.67], [3.472, 10.358, 13.112], [10.18, 9.804, 11.042], [0.976, 9.035, 10.336], [8.571, 9.499, 8.732], [10.389, 3.931, 8.58], [4.773, 7.734, 10.515], [7.896, 1.319, 9.65], [7.314, 3.694, 10.405], [0.985, 7.452, 10.681], [5.176, 8.408, 15.067], [9.216, 4.729, 5.938], [3.746, 9.859, 6.404], [6.428, 7.874, 8.265], [5.076, 3.48, 5.776], [2.205, 9.547, 5.864], [0.645, 10.102, 5.708], [0.906, 2.618, 6.039], [0.977, 9.071, 8.675], [0.717, 1.18, 5.236], [4.822, 3.224, 10.221], [3.995, 2.358, 6.305], [5.842, 6.102, 6.343], [2.51, 2.918, 5.913], [4.596, 0.791, 8.687], [4.614, 0.722, 10.282], [0.59, 2.769, 7.659], [10.373, 3.712, 5.362], [2.224, 9.905, 10.854], [10.183, 8.895, 5.013], [7.146, 7.864, 13.042], [2.963, 1.978, 11.654], [7.32, 6.92, 10.578], [9.747, 4.888, 21.844], [9.664, 1.059, 17.977], [8.04, 4.983, 18.452], [1.043, 6.272, 19.919], [0.998, 0.753, 22.136], [6.247, 8.661, 23.233], [2.743, 3.415, 23.236], [6.247, 10.135, 21.844], [4.542, 3.532, 19.865], [9.767, 2.377, 19.53], [6.246, 2.163, 21.651], [0.944, 1.034, 19.937], [6.116, 8.877, 17.784], [4.495, 2.118, 23.609], [0.997, 2.123, 23.609], [4.561, 1.017, 19.925], [6.279, 2.46, 19.586], [9.746, 3.417, 23.236], [2.748, 10.138, 21.85], [9.774, 7.653, 19.498], [6.244, 3.414, 23.235], [9.631, 3.75, 17.915], [0.997, 7.371, 23.609], [9.75, 8.666, 23.238], [4.377, 10.316, 18.254], [2.747, 2.165, 21.65], [2.374, 7.209, 14.882], [4.496, 0.751, 22.135], [4.494, 6.0, 22.129], [8.098, 10.22, 18.283], [6.25, 7.412, 21.647], [4.459, 8.822, 19.729], [7.992, 2.118, 23.607], [0.959, 10.284, 18.034], [8.028, 6.262, 20.031], [2.733, 2.43, 19.518], [7.998, 7.368, 23.602], [0.996, 6.004, 22.133], [6.203, 7.735, 19.631], [0.993, 4.565, 23.662], [2.883, 3.845, 18.005], [0.981, 3.538, 19.661], [4.772, 5.781, 16.293], [4.495, 4.559, 23.657], [0.913, 4.962, 18.188], [1.009, 8.785, 19.571], [9.753, 2.167, 21.652], [2.747, 8.664, 23.236], [2.724, 1.053, 18.053], [8.026, 3.562, 19.884], [0.768, 10.378, 16.09], [7.988, 1.0, 19.967], [7.995, 4.561, 23.658], [9.718, 6.255, 18.061], [9.749, 10.138, 21.849], [7.943, 8.786, 19.73], [7.643, 10.441, 16.212], [6.246, 4.885, 21.844], [2.704, 7.668, 19.433], [3.377, 4.478, 14.367], [4.498, 7.366, 23.602], [2.745, 7.415, 21.649], [9.757, 7.417, 21.65], [6.357, 1.122, 17.989], [7.995, 6.0, 22.131], [6.307, 6.352, 18.186], [2.744, 4.887, 21.847], [7.996, 0.75, 22.136], [4.499, 9.808, 23.66], [7.995, 9.81, 23.661], [0.999, 9.813, 23.666], [4.543, 4.964, 18.404], [6.775, 2.241, 15.432], [1.614, 3.44, 13.189], [5.997, 9.916, 13.151], [9.071, 1.777, 11.808], [1.183, 4.884, 16.182], [9.142, 10.4, 13.556], [5.799, 3.936, 14.028], [6.296, 3.87, 18.036], [2.89, 9.5, 15.232], [9.66, 8.989, 17.88], [2.809, 5.692, 15.689], [7.568, 6.913, 15.812], [4.853, 0.377, 16.203], [2.825, 9.058, 17.786], [2.737, 6.329, 17.847], [9.391, 1.765, 15.404], [9.392, 8.437, 15.089], [4.441, 6.275, 19.966], [5.955, 7.409, 16.363]]}, "run_times": ["melt and quench of 2 cells with the learned potential PET-MAD, 64 runs (163 atoms): 2,571 to 5,003 s each on 4 vCPUs (AMD EPYC, Intel Xeon).", "r²SCAN relaxation, 128 runs (163 atoms): 130 to 856 s each on 16 vCPUs (AMD EPYC, Intel Xeon).", "HSE06 single point, 4 runs (163 atoms): 419 to 709 s each on 16 vCPUs (AMD EPYC, Intel Xeon)."]}